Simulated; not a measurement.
{"formula": "Cu3MgFe4O12", "space_group": "Im-3", "property": "orbital make-up of the electronic states", "method": {"name": "r²SCAN+U (U = 3 eV on Cu and 2.5 eV on Fe), with Löwdin's projections of the states", "program": "our DFT code", "known_error": "In our tests on eleven compounds of Cr to Ni, VASP's U, which acts on other orbitals than our DFT code's, gave the d states 1 to 9 points more of the valence edge, in one made the lowest empty state another band's, and moved the d states' centre up by up to 0.4 eV and the anion's p down by up to 0.6 in the five where those were compared, while another choice of orbitals often changes a share by 10 to 60% of itself."}, "notes": ["Our DFT code projects the states on free atoms' orbitals, made orthogonal by Löwdin's method, and our own script averages over energy, so counts and shares are approximate.", "A shell's centre is the mean energy of the middle 80% of its filled states, over all its element's atoms, and its marks are the means around their 10% and 90% points. Its count includes its share of the bonds, so a formally empty shell has one too.", "What a shell has below the lowest energy that is counted, as in the 2s bands of N, O and F, is left out, so its count can be short.", "Energies are from the Fermi level, and states are counted down to −12 eV. A shell may have gaps between its marks, so its centre is a mean and needn't be a level. Weight in a distant band can pull a mark far out, and the centre too.", "The U lowers the filled states of the shell that it acts on and raises the empty ones, so these figures depend on its size.", "Densities of states are of both spins, and are converged to about 5%, except beside narrow peaks and in dips. Those at the Fermi level are averaged over about 0.1 eV, so beside a steep edge they take in its tail.", "The rest of the states lies in shells that aren't named, such as most elements' outer s, or in no orbital, as between the atoms. Most metals' empty p shells aren't projected on, so their neighbours' counts and shares take in part of that weight.", "The remaining notes are on the crystal's structure and ground state.", "r²SCAN+U can choose the wrong magnetic order, or give one to a crystal that really has none."], "caution": "The crystal's structure or ground state is in some doubt; see the notes after the results.", "values": {"filled_shells": {"Cu 3d": {"electrons_per_atom": 9.1, "centre_eV": -4.35, "lower_mark_eV": -6.1, "upper_mark_eV": -2.4}, "Fe 3d": {"electrons_per_atom": 5.6, "centre_eV": -6.01, "lower_mark_eV": -7.6, "upper_mark_eV": -2.1}, "O 2p": {"electrons_per_atom": 5.1, "centre_eV": -3.38, "lower_mark_eV": -6.5, "upper_mark_eV": -1.0}}, "states_at_the_fermi_level_per_eV_per_atom": 0.087, "mean_states_per_eV_per_atom_in_ranges_from_the_fermi_level": {"−1.5 to 0 eV": 0.55, "−0.3 to 0 eV": 0.16, "0 to 0.3 eV": 0.12, "0 to 1.5 eV": 0.23}, "shares_at_the_fermi_level_percent": {"O 2p": 69, "Fe 3d": 21, "Cu 3d": 6, "the rest": 4}, "states_at_the_fermi_level_per_eV_per_atom_of_its_element": {"Cu 3d": 0.034, "Fe 3d": 0.094, "O 2p": 0.1}}, "structure": {"cell": {"a": 7.309}, "sites": [["Cu", "6b", 0, 0.5, 0.5], ["Mg", "2a", 0, 0, 0], ["Fe", "8c", 0.25, 0.25, 0.25], ["O", "24g", 0, 0.168, 0.3096]], "relaxed_in": "r²SCAN+U (U = 3 eV on Cu and 2.5 eV on Fe)", "starting_structure": "a calculated one from the Alexandria database"}, "ground_state": {"method": "r²SCAN+U", "program": "our DFT code", "energy_above_hull_meV_per_atom": 140, "magnetic_order": "ferrimagnetic"}, "notes_on_the_results": {"notes": ["Within 1.5 eV of the Fermi level the density of states, per eV and atom and averaged over about 0.1 eV, is highest (1.21) at −1.10 eV. It stays above half of that from −1.38 to −0.88 eV. Unaveraged, it is under 0.002, as in a gap or a very light band, from about +1.33 to +1.63 eV.", "The remaining notes are on the crystal's structure and ground state.", "In its magnetic order, a distortion strains the crystal by up to 0.4% and shifts atoms by up to 0.03 Å, which is averaged out in the structure that is given.", "The electrons with a U may settle in several states, and this is the lowest that a search found in this cell.", "The crystal comes out as a metal with its U, which suits insulators: a U favours moments, and an order of charges or orbitals that would open a gap can be missed."]}, "run_times": {"this_property": ["Our DFT code, r²SCAN+U single point with density of states (20 atoms, 7×7×7 k-mesh, 13×13×13 k-mesh for the density of states, spin-polarised): 1.8 min on 16 vCPUs (AMD EPYC)."]}}